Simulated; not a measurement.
{"formula": "Na3CePa2Se6", "space_group": "C2/m", "property": "electric field gradients and quadrupole couplings", "method": {"name": "r²SCAN+rVV10", "program": "dft", "known_error": "In our tests on 74 crystals, none a known magnet or with a U, 83 quadrupole couplings lay typically 10% from the measured ones, but small ones can be far off, and in four salts with nearly degenerate d orbitals Fe's Mössbauer splittings were mostly 1.6 to 3 times too large."}, "notes": ["The gradients are for atoms at rest. Vzz is the tensor's principal value of largest size. A coupling is the size of eQVzz/h, for the isotope's tabulated quadrupole moment Q (Stone, IAEA, INDC(NDS)-0833, 2021). A site's number counts its element's sites in the structure's order.", "Spin–orbit coupling is left out, which can move the gradients at and beside Ce and Pa. In our tests it moved some heavy elements' by next to nothing, and Bi's in Bi₂Se₃ by over half.", "The gradients are those of the magnetic state, whose order, uneven filling of the orbitals or slight distortion can give a site a gradient or an asymmetry that the structure's symmetry forbids. Where it makes a site's atoms differ, the largest is given. An NQR line leaves out the hyperfine field of that order, which would split it.", "The remaining notes are on the crystal's structure and ground state.", "Few compounds of Pa have been made, so a missing competing phase is likelier than usual.", "r²SCAN leaves the 4f electron of trivalent Ce at the Fermi level, which can make an insulator a metal. A partly filled 4f shell has several states in r²SCAN, and a calculation can end in one that is up to 0.1 eV per atom above the lowest.", "A partly filled 5f shell has several states in r²SCAN, and a calculation can end in one that is up to 0.1 eV per atom above the lowest, with another gap and another ranking of the magnetic orders.", "r²SCAN puts the filled 5f levels of protactinium too high and the empty ones too low, which can close a gap.", "r²SCAN+rVV10 can give a metal moments that are too large, or that the real one lacks, and can choose the wrong order."], "caution": "Some of these results are doubtful; see the notes after them.", "structure": {"cell": {"a": 7.216, "b": 12.514, "c": 7.387, "beta": 109.03}, "sites": [["Na", "2a", 0, 0, 0], ["Na", "4g", 0, 0.3349, 0], ["Ce", "2d", 0, 0.5, 0.5], ["Pa", "4h", 0, 0.1648, 0.5], ["Se", "4i", 0.2423, 0, 0.7457], ["Se", "8j", 0.2496, 0.1711, 0.2583]], "relaxed_in": "r²SCAN+rVV10", "starting_structure": "a calculated one from the Alexandria database"}, "values": {"sites": {"Na1": {"Vzz_1e21_V_per_m2": -0.28, "asymmetry": 0.03, "Vzz_axis": "towards a neighbouring Se", "isotope": "23Na", "quadrupole_coupling_size_MHz": 0.707, "highest_NQR_line_MHz": 0.354}, "Na2": {"Vzz_1e21_V_per_m2": 0.14, "asymmetry": 0.88, "Vzz_axis": "towards a neighbouring Se", "isotope": "23Na", "quadrupole_coupling_size_MHz": 0.344, "highest_NQR_line_MHz": 0.193}, "Ce": {"Vzz_1e21_V_per_m2": null}, "Pa": {"Vzz_1e21_V_per_m2": null}, "Se1": {"Vzz_1e21_V_per_m2": 0.65, "asymmetry": 0.04}, "Se2": {"Vzz_1e21_V_per_m2": 0.57, "asymmetry": 0.6}}}, "ground_state": {"method": "r²SCAN+rVV10", "program": "dft", "energy_above_hull_meV_per_atom": 39, "magnetic_order": "antiferromagnetic"}, "notes_on_the_results": {"notes": ["In 10²¹ V/m², Vzz comes out as +2.36 (asymmetry 0.14) at Ce and −3.46 (asymmetry 0.82) at Pa. That isn't given as a value, since the f shell may be partly filled, and this calculation can't be relied on for which of its orbitals are filled.", "At Se1 and Se2, a coarser mesh of k-points may change the gradient by up to a quarter, or by 0.04 × 10²¹ V/m² where it is small.", "Where the asymmetry is near 1, Vzz's sign and axis say little.", "The remaining notes are on the crystal's structure and ground state.", "The ground state's moments on protactinium are the spins alone, without the orbital moments that spin–orbit coupling brings. The real moments on protactinium, and their order, may be quite different, or they may vanish.", "Spin–orbit coupling takes the ground state's density of states at the Fermi level from 0.31 to 0.38 per eV per atom."]}, "run_times": {"this_property": ["r²SCAN+rVV10 single point with electric field gradients, 2 runs (24 atoms, spin-polarised): 8.2 min (144 k-points) and 14 min (300 k-points) on 16 vCPUs (Intel Xeon)."]}}